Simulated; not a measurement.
{"material": "amorphous SiO₂", "defect": "La in place of Si", "method": "These results are calculated by density functional theory, in the hybrid HSE06 unless a key names another functional. The film is modelled by 6 periodic cells, with no surface, which were chosen from 12 for a low energy, a wide gap and few dangling bonds. First the learned potential PET-MAD-S 1.6 quenched them from the melt at about 80 K/ps, with springs to keep hot anions from pairing. r²SCAN then aged each by keeping whichever of over 100 local disturbances lowered it, and r²SCAN+rVV10 relaxed it to zero stress. Plain r²SCAN then relaxed its atoms once more. Each site is a random Si atom of a cell. The film only relaxes about the defect, and isn't melted or annealed with it, so an impurity that was there during growth may be bonded otherwise. Our plane-wave PAW DFT code relaxed each charge at fixed volume and spin, first in r²SCAN (500 eV) from distorted starts and from the neighbouring charges' structures, and then in HSE06 (450 eV) from the best of those, at the k-point (¼, ¼, ¼), with Γ too for the band edges. Spin–orbit coupling and zero-point motion are left out. Charged cells have Kumagai and Oba's correction, and vertical levels that of Gake et al., both in our own code, with the film's dielectric constants from perturbation theory in r²SCAN, at Γ in one to three of its cells.", "known_error": "In our tests, mostly on vacancies, H and main-group guests in oxides and nitrides, a site's thermodynamic level in HSE06 moved by 0.05 eV in VASP at the same structures (root mean square), by 0.2 in a cell four times as large, and by 0.2 with 60% more starts, which moved a mean of six sites by 0.1. Most hardly moved, and a few by 1 eV or more. Those starts moved HSE06's vertical levels by 0.4 eV, and formation energies in both HSE06 and r²SCAN by 0.2, apart from two sites in Si₃N₄. Where we compared them, HSE06's gaps of such cells lay from about 1.5 eV under measured ones (SiO₂ and AlN) to about 1 over (Nb₂O₅), so whether a level near an edge is in a real film's gap isn't settled.", "check_against_measurements": "In HSE06, eleven vertical levels in amorphous oxides were 0.9 eV from measured absorption, photoemission and detrapping energies (root mean square), which misses our bar of 0.6, though an absorption also has the attraction that these leave out. The error in a change was 1.2 eV, against 2.1 for predicting none. HSE06's thermodynamic levels in two silicate glasses failed against redox potentials in melts: under 80% of pairs were in order, and changes were worse than predicting none. A melt compensates each charge and these cells don't, and the errors follow the defect's charge, by about 1 eV for each unit.", "warnings": ["Some of these results are doubtful; see the notes after them."], "definitions": "A level is the Fermi level at which two relaxed charges are equal in energy, whatever barrier lies between them. A vertical level keeps the atoms of its first charge, and has no attraction between electron and hole. Each method's edges are its own highest filled and lowest empty levels of the same cell with nothing added. They can be tail states, and they and the film's own traps can lie on the miscoordinated atoms that a fast quench leaves. U is the level at which a charge gains an electron less that at which it loses one. It is given only at sites where every carrier is on or beside the defect, and the spin on the La changes in both steps with no bond between anions made or broken, so its mean needn't be the difference of the mean levels. A carrier counts as spread if under about half of it lies in a sphere of 15 atoms' volume. So small a cell can't hold a shallow, hydrogen-like state. A state with no unpaired electron is spin-restricted. Each method has its own state of each charge, which is the lowest that it found, except that one with a spread carrier has to be 0.7 eV lower to count, and one with a carrier trapped elsewhere 0.5 eV. Charges that weren't tried can be lower, as the film itself can trap further carriers. A bond is any contact within 0.45 Å of the covalent radii's sum that no third atom bridges at over 80°. Formation energies have the Fermi level at the method's own valence edge, and exchange atoms with double hcp La and Si. They leave out what the glass itself gained, where undoing the defect shows a gain. If the La held all the change, its formal valence would be the charge plus 4. An atom's spin or share is that in its Voronoi cell.", "charges_tried": ["0", "−1"], "site": "5 of 6", "place_angstrom": [8.91, 2.57, 6.63], "bonds_of_the_Si_that_was_there_in_r2scan": "O at 1.59, O at 1.60, O at 1.63, O at 1.63 Å", "the_host_cells_atoms_by_number_of_bonds_in_r2scan": {"O": {"2": 72}, "Si": {"4": 36}}, "structure_before_relaxing_made_from_the_r2scan_host": {"lattice_angstrom": [[11.877, -0.06, -0.297], [-0.068, 11.385, -0.465], [-0.317, -0.476, 11.243]], "positions_angstrom": {"O1": [5.76, 6.25, 10.24], "O2": [6.48, -0.36, 7.38], "O3": [9.84, 4.15, 0.96], "O4": [4.8, 6.81, 7.69], "O5": [5.25, 3.54, -0.12], "O6": [11.4, 9.49, 7.95], "O7": [1.22, 1.02, 10.57], "O8": [0.94, 4.47, 8.99], "O9": [3.06, 2.71, 9.34], "O10": [4.76, 6.53, 3.7], "O11": [6.75, 5.13, 1.15], "O12": [8.39, 1.08, 6.36], "O13": [3.46, 5.29, 9.33], "O14": [11.2, 0.19, 5.59], "O15": [4.84, 10.05, 8.8], "O16": [8.43, 9.53, -0.23], "O17": [0.31, 7.93, 6.27], "O18": [10.52, 5.15, 7.31], "O19": [1.69, 4.62, 3.09], "O20": [1.73, 10.85, 5.32], "O21": [11.64, 9.66, 3.37], "O22": [7.74, 4.56, 10.16], "O23": [7.79, 10.16, 4.8], "O24": [3.38, 1.71, 6.04], "O25": [1.14, 8.69, 1.66], "O26": [3.09, -0.08, 7.99], "O27": [7.16, 10.96, 9.42], "O28": [11.54, 10.78, 1.01], "O29": [11.13, 3.67, 3.34], "O30": [5.88, 9.14, 3.41], "O31": [1.48, 3.14, 5.09], "O32": [8.21, 7.13, 0.59], "O33": [2.55, 6.49, 1.58], "O34": [5.38, 1.32, 9.15], "O35": [4.0, 4.14, 4.92], "O36": [0.9, 0.68, 3.74], "O37": [10.39, 8.42, 1.27], "O38": [9.08, 2.22, 2.79], "O39": [0.43, 2.06, 1.6], "O40": [10.5, 5.2, 9.89], "O41": [5.85, 4.47, 8.34], "O42": [8.43, 3.48, 5.41], "O43": [0.14, 6.98, 8.76], "O44": [8.76, 6.06, 5.4], "O45": [2.18, 11.55, 1.0], "O46": [9.72, 10.61, 9.69], "O47": [0.37, 5.49, 5.24], "O48": [2.37, 10.06, 9.78], "O49": [11.27, 2.87, 10.47], "O50": [2.61, 6.65, 6.09], "O51": [4.87, 4.12, 2.52], "O52": [2.78, 4.05, 7.15], "O53": [8.74, 4.79, 3.16], "O54": [9.83, 7.63, 7.18], "O55": [2.08, 3.88, 0.6], "O56": [8.58, 0.67, 0.89], "O57": [3.46, 8.61, 2.96], "O58": [8.94, 10.24, 7.17], "O59": [8.21, 9.15, 2.38], "O60": [2.93, 8.65, 7.65], "O61": [7.23, 0.16, 3.11], "O62": [4.5, 8.36, 5.51], "O63": [6.49, 4.88, 4.53], "O64": [12.04, 5.45, 0.88], "O65": [10.86, 0.6, 8.24], "O66": [10.53, 2.55, 6.63], "O67": [8.22, 3.13, 7.99], "O68": [8.02, 5.79, 7.86], "O69": [1.38, 7.4, 3.87], "O70": [1.12, 1.52, 7.31], "O71": [4.06, 1.26, -0.15], "O72": [6.72, 2.42, 1.75], "Si73": [2.38, 0.64, 6.76], "Si74": [1.17, 6.89, 5.38], "Si75": [8.08, 4.83, 4.62], "Si76": [5.0, 4.93, 3.92], "Si77": [0.38, 11.02, 4.43], "Si78": [1.68, 5.13, 1.58], "Si79": [2.34, -0.01, 11.17], "Si80": [4.96, 5.73, 8.9], "Si81": [11.41, 1.22, 6.86], "Si82": [0.97, 2.71, 0.21], "Si83": [2.16, 7.78, 2.51], "Si84": [0.64, 4.23, 4.26], "Si85": [2.52, 4.12, 8.73], "Si86": [3.27, 9.99, 8.44], "Si87": [7.87, 1.35, 2.16], "Si88": [11.62, 9.34, 1.76], "Si89": [11.41, 7.98, 7.39], "Si90": [5.91, 3.77, 1.33], "Si91": [10.19, 10.55, 8.15], "Si92": [8.62, 11.03, -0.79], "Si93": [7.47, 4.44, 8.57], "Si94": [5.99, -0.18, 8.91], "Si95": [4.7, 8.15, 3.91], "Si96": [9.28, 6.15, 6.92], "Si97": [3.75, 7.59, 6.74], "Si98": [-0.37, 5.43, 8.9], "Si99": [9.73, 3.69, 2.53], "Si100": [0.83, 0.6, 2.14], "Si101": [4.27, 1.99, 10.14], "Si102": [7.25, 6.03, -0.09], "Si103": [7.87, 10.96, 6.2], "Si104": [8.8, 8.56, 1.0], "Si105": [10.65, 4.21, 11.17], "Si106": [7.23, 10.04, 3.3], "Si107": [2.95, 3.27, 5.77], "La108": [8.91, 2.57, 6.63]}}, "gap_in_hse06_ev": 7.45, "gap_in_r2scan_ev": 6.3, "levels": [{"charges": "0/−1", "above_valence_edge_in_hse06_ev": 2.21, "below_conduction_edge_in_hse06_ev": 5.24, "above_valence_edge_in_r2scan_ev": 1.51, "notes_on_hse06": ["Here the spin changes on the atoms beside the La, and hardly on the La itself."]}], "vertical_levels": [{"from_charge": "0", "to_charge": "−1", "above_valence_edge_in_hse06_ev": 4.0, "below_conduction_edge_in_hse06_ev": 3.45}, {"from_charge": "−1", "to_charge": "0", "above_valence_edge_in_hse06_ev": 1.27, "below_conduction_edge_in_hse06_ev": 6.18}], "states_in_hse06": [{"charge": "0", "unpaired_electrons": 1, "carriers": "on or beside the defect", "lowest_of_the_charges_tried_at_fermi_levels": "below 2.21 eV", "formation_energy_in_r2scan_ev": 3.15, "bonds_of_the_added_La": "O at 2.17, O at 2.26, O at 2.30, O at 2.54, O at 2.56, O at 2.74, O at 3.05, O at 3.13 Å", "atoms_with_most_spin": [{"atom": "O42", "spin": 0.87, "from_the_added_atom_angstrom": 2.6, "bonds": "Si at 1.67, La at 2.56 Å"}], "other_minima": [{"uncorrected_energy_over_this_in_hse06_ev": 0.22, "unpaired_electrons": 1}], "unpaired_electrons_tried_in_either_method": [1], "starts": {"HSE06": 4, "r²SCAN": 8}, "largest_force_ev_per_angstrom": 0.026, "relaxed_positions_of_atoms_that_moved_over_0.15_angstrom": {"O1": [5.28, 6.71, 10.57], "O2": [6.31, -0.68, 7.57], "O4": [4.74, 6.94, 7.8], "O5": [5.11, 3.55, -0.04], "O7": [1.05, 1.07, 10.43], "O10": [5.04, 6.55, 3.71], "O11": [6.72, 5.28, 0.9], "O12": [7.96, 1.23, 7.04], "O13": [3.32, 5.39, 9.37], "O14": [11.43, 0.03, 5.51], "O15": [4.7, 9.96, 9.06], "O16": [8.74, 9.55, -0.11], "O20": [2.02, 10.85, 5.08], "O21": [11.86, 9.52, 3.37], "O22": [7.74, 6.05, 10.24], "O23": [7.54, 10.61, 4.84], "O24": [3.55, 1.76, 5.97], "O25": [1.12, 8.48, 1.61], "O26": [3.43, -0.16, 7.79], "O27": [7.09, 10.71, 9.55], "O28": [11.44, 10.54, 1.0], "O32": [7.58, 7.68, 1.24], "O33": [2.6, 6.33, 1.59], "O34": [5.4, 1.2, 9.33], "O36": [0.92, 0.6, 3.57], "O37": [10.29, 8.24, 1.54], "O39": [0.17, 1.88, 1.45], "O41": [5.85, 4.84, 8.86], "O42": [8.57, 3.4, 5.52], "O44": [8.93, 5.98, 5.39], "O45": [1.98, 11.44, 0.77], "O46": [9.69, 10.76, 9.53], "O48": [2.13, 10.17, 9.5], "O49": [11.11, 2.91, 10.43], "O51": [5.1, 4.17, 2.57], "O55": [1.93, 3.74, 0.62], "O57": [3.53, 8.48, 2.9], "O59": [8.42, 9.66, 2.58], "O61": [7.04, 0.36, 2.99], "O63": [6.55, 4.78, 4.76], "O65": [10.82, 0.63, 7.98], "O66": [11.07, 2.58, 6.34], "O67": [8.08, 3.53, 9.53], "O68": [8.08, 5.46, 7.73], "O70": [1.35, 1.24, 7.32], "O71": [3.88, 1.26, -0.19], "O72": [6.89, 2.6, 1.55], "Si73": [2.64, 0.57, 6.61], "Si77": [0.59, 10.93, 4.31], "Si79": [2.16, 0.01, 10.99], "Si80": [4.78, 6.02, 9.15], "Si81": [11.66, 1.16, 6.64], "Si82": [0.78, 2.66, 0.16], "Si88": [11.62, 9.13, 1.8], "Si90": [5.99, 3.89, 1.25], "Si91": [10.13, 10.58, 7.98], "Si93": [7.45, 4.9, 9.13], "Si94": [5.9, -0.34, 9.09], "Si100": [0.67, 0.44, 2.0], "Si102": [6.93, 6.68, 0.14], "Si103": [7.64, 11.07, 6.38], "Si104": [8.77, 8.77, 1.3], "Si106": [7.16, 10.32, 3.33], "La108": [9.34, 2.69, 7.86]}}, {"charge": "−1", "unpaired_electrons": 0, "lowest_of_the_charges_tried_at_fermi_levels": "above 2.21 eV", "formation_energy_in_r2scan_ev": 4.66, "correction_included_in_hse06_ev": 0.21, "bonds_of_the_added_La": "O at 2.19, O at 2.21, O at 2.29, O at 2.31, O at 2.72, O at 2.77, O at 3.16 Å", "unpaired_electrons_tried_in_either_method": [0], "starts": {"HSE06": 2, "r²SCAN": 6}, "largest_force_ev_per_angstrom": 0.017, "relaxed_positions_of_atoms_that_moved_over_0.15_angstrom": {"O1": [5.31, 6.63, 10.53], "O2": [6.34, -0.8, 7.65], "O7": [1.07, 1.08, 10.45], "O11": [6.71, 5.22, 0.94], "O12": [7.89, 1.08, 6.8], "O14": [11.48, 0.06, 5.56], "O15": [4.72, 9.96, 9.13], "O16": [8.68, 9.53, -0.14], "O20": [2.03, 10.79, 5.07], "O21": [11.79, 9.54, 3.39], "O22": [7.79, 5.92, 10.29], "O23": [7.53, 10.28, 4.9], "O24": [3.54, 1.71, 5.94], "O25": [1.05, 8.5, 1.63], "O26": [3.55, -0.27, 7.71], "O27": [7.09, 10.85, 9.63], "O28": [11.41, 10.57, 1.02], "O32": [7.55, 7.63, 1.21], "O34": [5.36, 1.2, 9.28], "O36": [0.95, 0.56, 3.57], "O37": [10.25, 8.25, 1.53], "O39": [0.23, 1.88, 1.49], "O41": [5.9, 4.76, 8.85], "O42": [8.52, 3.63, 5.48], "O44": [8.83, 6.21, 5.35], "O45": [1.97, 11.39, 0.74], "O46": [9.7, 10.77, 9.6], "O48": [2.15, 10.19, 9.45], "O55": [1.95, 3.77, 0.64], "O59": [8.37, 9.63, 2.54], "O61": [7.07, 0.37, 3.15], "O63": [6.52, 5.04, 4.59], "O65": [10.81, 0.63, 8.01], "O66": [11.29, 2.6, 6.44], "O67": [8.22, 3.5, 9.32], "O68": [8.04, 5.65, 7.73], "O70": [1.44, 1.1, 7.43], "O71": [3.88, 1.26, -0.18], "O72": [6.82, 2.52, 1.59], "Si73": [2.68, 0.5, 6.61], "Si77": [0.58, 10.92, 4.33], "Si79": [2.16, 0.01, 10.98], "Si80": [4.83, 5.94, 9.11], "Si81": [11.75, 1.15, 6.75], "Si82": [0.81, 2.68, 0.19], "Si88": [11.56, 9.15, 1.82], "Si93": [7.53, 4.87, 9.07], "Si94": [5.91, -0.34, 9.13], "Si100": [0.69, 0.43, 2.0], "Si102": [6.95, 6.59, 0.14], "Si103": [7.64, 10.92, 6.37], "Si104": [8.72, 8.74, 1.26], "Si106": [7.13, 10.25, 3.37], "La108": [9.2, 2.73, 7.38]}}], "notes_on_the_results": {"warnings": ["HSE06 often shares a hole between two O in silica, as at five of our six sites of Al there, where spin resonance finds it on one."]}}